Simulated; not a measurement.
{"formula": "Sr2RuIrSi2", "space_group": "P-4m2", "property": "plasma frequency and Fermi velocity", "method": {"name": "r²SCAN", "program": "The DFT code and BoltzTraP2 26.3.1", "known_error": "In our tests on 28 metals, its plasma frequencies missed the measured ones by 13% in the median and were mostly too high, most of all in the magnets Fe and FeSn, at 1.7 and 2.6 times the measured."}, "notes": ["BoltzTraP2 interpolated the bands from 140 irreducible k-points. The sums over the Fermi surface are at 300 K, without spin–orbit coupling. The plasma frequency is Drude's, unscreened. All electrons are taken to have one mean free path λ, which isn't calculated. Correlations that make electrons heavier are left out.", "These are the figures of the magnetic order that is given, and can change much with that order."], "caution": "The crystal's structure or ground state is in some doubt; see the notes after the results.", "values": {"plasma_frequency_eV": 2.97, "rms_fermi_velocity_1e5_m_per_s": 4.56, "resistivity_times_mean_free_path_1e-16_ohm_m2": 26.8, "lowest_plasma_frequency_eV": 2.83, "highest_plasma_frequency_eV": 3.24, "resistivity_times_mean_free_path_along_best_axis_1e-16_ohm_m2": 23.7, "resistivity_times_mean_free_path_along_worst_axis_1e-16_ohm_m2": 28.7, "spin_polarisation_of_current_percent": 50}, "structure": {"cell": {"a": 4.181, "c": 8.487}, "sites": [["Sr", "2g", 0, 0.5, 0.3002], ["Ru", "1a", 0, 0, 0], ["Ir", "1b", 0.5, 0.5, 0], ["Si", "2g", 0, 0.5, 0.8665]], "relaxed_in": "r²SCAN", "starting_structure": "a calculated one from the Open Quantum Materials Database"}, "ground_state": {"method": "r²SCAN", "program": "dft", "energy_above_hull_meV_per_atom": 0, "magnetic_order": "ferromagnetic", "kind_of_order_is_decided_in_this_method": false}, "notes_on_the_results": {"notes": ["The plasma frequency is 2.83 eV in the ab plane and 3.24 along c, with a root mean square of 2.97.", "The resistivity times λ is 28.7 × 10⁻¹⁶ Ω m² in the ab plane and 23.7 along c, with a harmonic mean of 26.8.", "The mean plasma frequency is 2.58 eV for the majority spin and 1.48 eV for the minority spin, which add in squares. In these sums the two spins have 0.24 and 0.16 states per eV and atom, with root-mean-square velocities of 5.10 and 3.60 × 10⁵ m/s. With one relaxation time, the current's spin polarisation is 50%, in favour of the majority spin.", "The remaining notes are on the crystal's structure and ground state.", "The magnetic order is undecided, since no order with opposed spins was tried. DFT often gives a metal weak moments that the real one lacks, so this one's may not be real."]}, "run_times": {"this_property": ["r²SCAN single point with band energies (6 atoms, 576 k-points, bands at 60 k-points, spin-polarised): 35 s on 4 vCPUs (AMD EPYC).", "r²SCAN single point with band energies, 2 runs (6 atoms, 576 k-points, spin-polarised): 18 s (bands at 140 k-points) and 36 s (bands at 320 k-points) on 16 vCPUs (AMD EPYC).", "BoltzTraP2, band interpolation and Boltzmann transport, 2 runs (6 atoms, 9 bands): 4 s (60 irreducible k-points) and 5 s (140 irreducible k-points) on 4 vCPUs (AMD EPYC).", "Together these used 17 vCPU-minutes."]}}